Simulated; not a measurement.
{"material": "amorphous SiO₂/largely crystalline HfO₂ with an oxide layer of Rb, at 10.9×10¹⁴ cations/cm²", "family": "thinner and thicker dipole layers between amorphous silica and largely crystalline hafnia", "design": {"dopant": "Rb", "codopant": null, "share": 50, "cations": 12}, "added_cations_1e14_per_cm2": {"Rb": 10.88}, "method": "Learned potentials made this structure. NEP89 quenched the two films, and PET-MAD relaxed them, and then, with every mass set to 25 u, melted the middle of the stack at 5000 K, held it at 3200 K for 4.5 ps, cooled it to 1400 K in 9 ps and then to 100 K, and relaxed it. r²SCAN at 500 eV (PAW, Γ point, dipole correction) then relaxed it for up to 12 steps, towards 0.12 eV/Å. Atoms tagged 0 stayed where the potentials put them, and those tagged 2 moved as one body. The undoped stacks' and crystalline oxides' values were calculated beforehand in the DFT code, with the same PAW files. A threshold shift is the vacuum step of a blank, which is the same stack with a layer of HfO₂, less this stack's. The blank's layer has as many cations as this one. What HSE06 adds to the blank is taken from a blank with eight. No cell was tested for whether bonds still join the silica to the hafnia.", "check_against_measurements": "At this dose the method failed its check. With La, Al and Y, mean shifts from the blank were 0.37 V off, where predicting no shift gives 0.29, though the three came out in the measured order. From the stack with no layer, which wasn't the check's zero, they were 0.20 V off. The measured values were interpolated or scaled from other doses, and the other elements and quantities are unchecked at this one. No measured shift was compared for Rb.", "limits": "There is no silicon channel, gate metal or fixed charge, and the layer was put at the interface by hand. The potentials have no explicit long-range electrostatics. PET-MAD's energies favour large dipoles more than r²SCAN's do, so it probably exaggerates differences between layers. The slab's free faces can set its gap. The melt's height is fixed by an assumed volume for each oxide, which the added thickness mostly repeats.", "note": "This is one small glass. Its step scatters from glass to glass by 0.6 to 1.2 V, depending on the layer, so only the mean of many is a prediction. A state's shares are as the DFT code divides it among the atoms, and another division would give other shares.", "zero_of_the_shifts": "The blank only adds HfO₂ to HfO₂, which should shift nothing, yet its vacuum step lies 0.41 ± 0.05 V from that of the stack with no layer, for an unknown cause. So the zero of these shifts is unsure by about that much, and those from the blank were mostly more negative than the measured ones.", "threshold_shift_of_all_cells_V": {"mean": -2.973, "standard_error": 0.124, "cells": 98, "mean_from_the_stack_with_no_layer": -2.576}, "r2SCAN": {"vacuum_step_hafnia_less_silica_eV": 2.154, "slab_gap_eV": 1.117, "highest_filled_state_shares": {"Si": 0.0, "O": 0.92, "Hf": 0.03, "Rb": 0.04}, "lowest_empty_state_shares": {"Si": 0.29, "O": 0.66, "Hf": 0.0, "Rb": 0.05}, "threshold_shift_V": -4.269, "largest_force_left_eV_per_angstrom": 0.124, "dopants": {"Rb": {"effective_coordination_number": 5.0, "oxygen_bond_angstrom": 2.869, "share_of_its_oxygens_on_Si": 0.66, "share_of_its_oxygens_on_Hf": 0.37}}, "Si_O_Si_bridges": 45, "oxygens_on_one_Si": 6, "O_O_bonds": 0}, "structure_from_the_learned_potentials": {"cell_angstrom": [10.5, 10.5, 31.0], "elements": "Si O Si O Si O Si Si O O O Si O Si O O O Si O O O O Si O Si O O O O Si O O O O O O Si Si Si Si Si O O O O O Si O O O O O O O O O Si O O O Si Si O O O Si O Si O O Si Si O O Hf Hf O O Hf O Hf O O O O Hf Hf O Hf O Hf O O Hf O O O O O Hf O Hf O O O O Hf O O O O Hf O O Hf O O Hf Hf O O Hf O Hf Hf O Hf O O O Hf O O O Hf O O O O O O Hf Hf O Rb Rb Rb O O Rb O Rb Rb Rb Rb Rb O O O Rb Rb Rb", "tags": "010100001111110111111101100110010010111010000111100000100001010011010010121221122121122112221112211121211111221211112211122212121221221222121222111111111111111111", "positions_angstrom": [[3.743, 9.258, 7.349], [4.586, 3.732, 11.141], [0.996, 9.025, 6.508], [4.115, 1.084, 10.819], [5.669, 6.847, 7.515], [3.729, 0.395, 7.563], [1.188, 6.043, 6.188], [9.689, 3.949, 5.957], [8.094, 6.831, 13.414], [4.87, 2.611, 13.628], [8.609, 4.482, 12.416], [8.745, 1.385, 9.419], [1.473, 7.214, 10.092], [1.4, 3.906, 10.891], [6.398, 7.084, 8.94], [7.851, 4.777, 15.099], [3.292, 3.955, 15.355], [7.685, 5.203, 13.618], [2.067, 5.208, 11.603], [9.124, 0.216, 10.477], [6.11, 4.945, 12.999], [0.214, 4.54, 9.953], [3.985, 4.706, 6.31], [0.412, 0.558, 12.59], [0.745, 2.03, 13.313], [5.349, 4.508, 5.384], [6.988, 3.467, 7.218], [8.785, 2.782, 10.194], [2.305, 1.984, 13.783], [10.188, 5.199, 8.622], [9.614, 4.097, 7.584], [9.482, 8.974, 12.276], [8.946, 6.193, 8.907], [3.477, 3.138, 6.548], [0.673, 3.032, 12.011], [4.702, 2.614, 8.63], [5.492, 3.485, 12.462], [9.016, 7.419, 12.219], [3.976, 2.481, 10.166], [4.295, 1.884, 7.245], [7.916, 3.698, 11.194], [2.595, 9.152, 6.2], [4.532, 5.652, 7.56], [8.241, 4.316, 5.251], [0.747, 9.041, 8.118], [2.433, 3.1, 9.948], [1.47, 6.735, 11.705], [7.976, 7.371, 10.933], [10.38, 6.587, 12.091], [8.18, 1.117, 6.213], [0.695, 7.567, 5.841], [9.844, 1.242, 8.223], [0.072, 10.287, 6.019], [0.232, 5.026, 5.371], [1.101, 9.692, 10.521], [2.716, 5.594, 5.784], [6.854, 4.629, 6.066], [5.634, 1.477, 6.433], [7.288, 1.22, 8.624], [6.821, 2.711, 11.857], [9.772, 1.103, 6.571], [10.334, 10.118, 11.455], [5.046, 8.304, 7.012], [3.22, 8.6, 8.742], [7.176, 4.854, 10.26], [7.61, 6.317, 9.786], [6.85, 6.189, 6.576], [1.683, 8.649, 9.414], [0.929, 5.877, 7.799], [10.278, 2.436, 5.773], [3.586, 2.533, 14.723], [7.044, 1.832, 7.128], [5.847, 8.86, 18.161], [2.982, 3.113, 23.736], [5.136, 10.263, 16.685], [1.733, 6.605, 25.322], [5.837, 4.859, 25.746], [9.796, 6.615, 20.134], [2.832, 9.939, 21.589], [0.587, 4.856, 25.749], [1.734, 3.107, 25.322], [3.788, 1.343, 21.993], [8.232, 3.106, 23.736], [9.069, 1.331, 21.978], [6.764, 10.278, 15.703], [9.645, 8.355, 24.218], [6.984, 3.108, 25.323], [3.878, 8.935, 16.009], [2.919, 3.315, 21.53], [0.589, 8.356, 25.742], [4.396, 8.359, 24.218], [5.511, 10.109, 23.933], [4.205, 4.837, 22.164], [8.071, 3.314, 21.581], [0.791, 4.843, 18.236], [0.589, 1.358, 25.745], [8.231, 6.61, 23.736], [3.952, 3.038, 19.932], [4.409, 6.852, 19.928], [5.442, 8.597, 20.016], [3.03, 4.861, 25.694], [8.401, 6.547, 21.61], [0.259, 6.604, 23.933], [9.212, 3.244, 19.914], [4.269, 8.417, 22.116], [1.948, 5.188, 21.015], [8.08, 9.968, 21.596], [9.441, 8.428, 22.131], [0.262, 3.108, 23.932], [2.98, 10.107, 23.734], [0.602, 8.52, 18.316], [9.646, 4.855, 24.219], [1.89, 8.057, 21.17], [7.162, 5.089, 21.226], [5.104, 1.364, 20.047], [3.897, 10.035, 19.93], [8.281, 1.361, 25.694], [1.732, 10.106, 25.319], [10.303, 1.39, 19.962], [1.1, 10.467, 20.776], [3.946, 1.284, 15.672], [9.646, 1.358, 24.218], [5.838, 1.357, 25.748], [6.982, 6.608, 25.321], [0.198, 8.569, 20.126], [3.031, 8.358, 25.693], [3.306, 6.587, 21.543], [3.03, 1.359, 25.687], [0.044, 1.329, 18.118], [8.278, 4.859, 25.691], [4.396, 4.859, 24.219], [9.576, 4.824, 22.138], [8.281, 8.358, 25.694], [8.23, 10.109, 23.737], [0.238, 4.704, 20.004], [5.51, 3.108, 23.934], [2.981, 6.608, 23.736], [5.839, 8.36, 25.745], [6.599, 2.458, 20.698], [0.257, 10.106, 23.932], [7.194, 8.016, 20.912], [4.398, 1.358, 24.217], [6.984, 10.108, 25.323], [5.51, 6.61, 23.931], [8.302, 2.291, 16.611], [7.525, 0.502, 13.388], [8.323, 8.878, 7.784], [6.263, 10.352, 20.945], [9.155, 10.036, 19.931], [8.455, 8.852, 17.322], [5.385, 1.254, 18.149], [2.459, 2.69, 17.743], [4.502, 6.521, 11.074], [0.369, 4.801, 15.462], [2.656, 6.998, 17.754], [4.788, 6.495, 15.145], [2.392, 7.631, 12.582], [1.18, 2.789, 20.638], [10.207, 2.267, 14.459], [3.55, 10.073, 13.038], [5.899, 4.686, 18.914], [1.354, 10.245, 16.211]]}, "structure_after_r2SCAN": {"cell_angstrom": [10.5, 10.5, 31.0], "elements": "Si O Si O Si O Si Si O O O Si O Si O O O Si O O O O Si O Si O O O O Si O O O O O O Si Si Si Si Si O O O O O Si O O O O O O O O O Si O O O Si Si O O O Si O Si O O Si Si O O Hf Hf O O Hf O Hf O O O O Hf Hf O Hf O Hf O O Hf O O O O O Hf O Hf O O O O Hf O O O O Hf O O Hf O O Hf Hf O O Hf O Hf Hf O Hf O O O Hf O O O Hf O O O O O O Hf Hf O Rb Rb Rb O O Rb O Rb Rb Rb Rb Rb O O O Rb Rb Rb", "tags": "010100001111110111111101100110010010111010000111100000100001010011010010121221122121122112221112211121211111221211112211122212121221221222121222111111111111111111", "positions_angstrom": [[3.743, 9.258, 7.349], [4.529, 3.693, 11.138], [0.996, 9.025, 6.508], [4.073, 1.02, 10.722], [5.669, 6.847, 7.515], [3.729, 0.395, 7.563], [1.188, 6.043, 6.188], [9.689, 3.949, 5.957], [8.086, 6.808, 13.441], [4.822, 2.73, 13.702], [8.54, 4.508, 12.376], [8.74, 1.393, 9.43], [1.483, 7.204, 10.084], [1.371, 3.879, 10.876], [6.398, 7.084, 8.94], [7.72, 4.627, 15.025], [2.981, 4.088, 15.185], [7.593, 5.201, 13.598], [2.046, 5.179, 11.58], [9.102, 0.187, 10.44], [6.044, 5.006, 12.912], [0.203, 4.526, 9.934], [3.985, 4.706, 6.31], [0.334, 0.575, 12.577], [0.755, 2.051, 13.257], [5.349, 4.508, 5.384], [6.988, 3.467, 7.218], [8.745, 2.782, 10.202], [2.353, 2.041, 13.517], [10.188, 5.199, 8.622], [9.614, 4.097, 7.584], [9.44, 8.955, 12.267], [8.946, 6.193, 8.907], [3.477, 3.138, 6.548], [0.562, 3.01, 11.93], [4.702, 2.614, 8.63], [5.43, 3.51, 12.477], [8.989, 7.398, 12.237], [3.938, 2.454, 10.16], [4.295, 1.884, 7.245], [7.844, 3.689, 11.188], [2.595, 9.152, 6.2], [4.532, 5.652, 7.56], [8.241, 4.316, 5.251], [0.747, 9.041, 8.118], [2.401, 3.075, 9.923], [1.455, 6.706, 11.701], [7.946, 7.328, 10.946], [10.359, 6.583, 12.05], [8.18, 1.117, 6.213], [0.695, 7.567, 5.841], [9.844, 1.242, 8.223], [0.072, 10.287, 6.019], [0.232, 5.026, 5.371], [1.052, 9.671, 10.527], [2.716, 5.594, 5.784], [6.854, 4.629, 6.066], [5.634, 1.477, 6.433], [7.288, 1.22, 8.624], [6.755, 2.713, 11.872], [9.772, 1.103, 6.571], [10.286, 10.106, 11.47], [5.046, 8.304, 7.012], [3.22, 8.6, 8.742], [7.125, 4.818, 10.197], [7.601, 6.284, 9.789], [6.85, 6.189, 6.576], [1.679, 8.651, 9.435], [0.929, 5.877, 7.799], [10.278, 2.436, 5.773], [3.418, 2.658, 14.671], [7.044, 1.832, 7.128], [5.355, 9.06, 18.266], [2.465, 3.463, 23.782], [4.758, 10.39, 16.753], [1.216, 6.955, 25.368], [5.319, 5.21, 25.792], [9.294, 6.957, 20.166], [2.342, 10.296, 21.652], [0.07, 5.206, 25.794], [1.217, 3.457, 25.368], [3.32, 1.695, 22.033], [7.714, 3.457, 23.782], [8.573, 1.683, 22.009], [6.396, 10.353, 15.784], [9.128, 8.705, 24.264], [6.466, 3.458, 25.368], [3.476, 9.125, 15.976], [2.442, 3.654, 21.58], [0.072, 8.706, 25.788], [3.879, 8.709, 24.264], [4.993, 10.459, 23.978], [3.703, 5.181, 22.2], [7.58, 3.656, 21.612], [0.382, 5.17, 18.296], [0.071, 1.708, 25.791], [7.713, 6.96, 23.781], [3.461, 3.35, 19.956], [3.87, 7.201, 20.012], [4.928, 8.923, 20.143], [2.512, 5.211, 25.74], [7.91, 6.886, 21.664], [-0.258, 6.954, 23.978], [8.735, 3.599, 19.944], [3.773, 8.771, 22.155], [1.449, 5.531, 21.078], [7.595, 10.321, 21.644], [8.945, 8.773, 22.164], [-0.256, 3.458, 23.978], [2.463, 10.457, 23.78], [0.153, 8.851, 18.398], [9.129, 5.206, 24.265], [1.373, 8.416, 21.274], [6.659, 5.429, 21.301], [4.633, 1.692, 20.085], [3.399, 10.375, 19.981], [7.763, 1.711, 25.74], [1.215, 10.456, 25.365], [9.849, 1.739, 20.033], [0.618, 10.815, 20.827], [3.666, 1.469, 15.7], [9.129, 1.708, 24.264], [5.321, 1.708, 25.793], [6.465, 6.958, 25.367], [-0.289, 8.917, 20.208], [2.513, 8.708, 25.738], [2.769, 6.929, 21.628], [2.513, 1.709, 25.733], [-0.396, 1.724, 18.182], [7.76, 5.209, 25.736], [3.879, 5.209, 24.265], [9.077, 5.164, 22.164], [7.764, 8.708, 25.74], [7.713, 10.459, 23.783], [-0.236, 5.05, 20.053], [4.992, 3.458, 23.98], [2.464, 6.958, 23.781], [5.322, 8.71, 25.791], [6.183, 2.802, 20.572], [-0.26, 10.457, 23.978], [6.706, 8.359, 20.953], [3.881, 1.708, 24.262], [6.467, 10.458, 25.369], [4.992, 6.96, 23.977], [7.492, 2.521, 17.422], [7.851, 1.114, 14.059], [8.348, 8.952, 8.094], [5.766, 10.699, 21.028], [8.668, 10.39, 19.968], [7.957, 8.74, 17.51], [4.939, 1.448, 18.191], [2.065, 2.982, 17.734], [4.496, 6.542, 11.065], [-0.031, 4.73, 15.657], [2.213, 7.334, 17.815], [3.988, 6.668, 14.845], [2.397, 7.584, 12.578], [0.696, 3.142, 20.706], [10.323, 2.29, 14.483], [3.646, 10.108, 13.226], [5.306, 5.121, 19.068], [0.935, 10.555, 16.404]]}, "run_times": ["melt and quench of 2 cells with the learned potential PET-MAD, 64 runs (162 atoms): 3,650 to 7,437 s each on 4 vCPUs (AMD EPYC).", "r²SCAN relaxation, 106 runs (162 atoms): 187 to 972 s each on 16 vCPUs (AMD EPYC, Intel Xeon).", "HSE06 single point, 4 runs (162 atoms): 448 to 1,031 s each on 16 vCPUs (AMD EPYC, Intel Xeon).", "r²SCAN relaxation (162 atoms): 435 s on 16 vCPUs (AMD EPYC)."]}